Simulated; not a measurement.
{"formula": "MgMn2GaO6", "space_group": "P1", "property": "lattice thermal conductivity", "of": {"temperature_K": 600}, "method": {"name": "the phonons' Boltzmann equation with three-phonon, four-phonon and isotope scattering but none by electrons or spins, and wave-like tunnelling between branches, on forces from r²SCAN+U", "program": "The DFT code, phono3py 4.13 and FourPhonon 1.3, with our own scripts for the force constants", "known_error": "In our test of r²SCAN near 300 K on 44 crystals that are bonded in three dimensions, it lay typically 13% above single crystals' measured values and 50% above polycrystals', and one in ten was off by a factor of 2. None of those was a metal or a magnet, or held hydrogen."}, "notes": ["The crystal is taken as perfectly ordered, and any mixing of its elements on one kind of site, as in a solid solution, would usually lower the conductivity, and greatly if their masses differ widely.", "The conductivity is a mean over directions, for the perfect lattice as it is at 0 K, whether or not that survives to this temperature.", "The force constants were fitted to the forces in 296 randomly displaced supercells, without the long-range forces of Born charges, which need a gap.", "The forces are those of the ferromagnetic state that was calculated, at 0 K. Heat that the spins carry is left out, and so is their scattering of phonons. That scattering would lower the lattice's part, above all where the spins are disordered.", "The strongest bonds set the cubic forces' share, which says little of a loosely held atom.", "The carriers' medians are weighted by the heat that each mode carries, and that of the free path needn't be the product of the other two. These medians follow whichever modes still carry the heat, so more scattering can raise them.", "Branches are counted from the lowest at each wavevector.", "The phonons' mesh has 891 wavevectors, and a listed mode's share of the heat is that of all its equivalent wavevectors together. The modes nearest Γ also stand for the longer waves that the mesh misses, so their shares, and those of the lowest frequencies, depend on the mesh.", "Tunnelling between branches is in the conductivity, and is left out of the shares of the heat and of the medians.", "An element's sites are numbered in the order in which the structure lists them.", "The heat capacity and the diffusivity too are the vibrations' alone.", "The supercells' electrons are smeared by 0.2 eV, which weakens any anomaly that comes from the Fermi surface.", "Wavevectors q are in the reciprocal axes of the conventional cell.", "The remaining notes are on the crystal's structure and ground state.", "r²SCAN+U can choose the wrong magnetic order, or give one to a crystal that really has none."], "caution": "Some of these results are doubtful; see the notes after them.", "values": {"conductivity_W_per_m_K": 5.1, "conductivity_by_axis_W_per_m_K": {"a": 5.2, "b": 5.1, "c": 5.5}, "principal_conductivities_W_per_m_K": [4.4, 5.3, 5.5], "isotopically_pure_conductivity_W_per_m_K": 5.1, "conductivity_in_100_nm_grains_W_per_m_K": 4.0, "conductivity_by_axis_within_one_100_nm_grain_W_per_m_K": {"a": 4.1, "b": 4.1, "c": 4.2}, "frequency_below_which_heat_is_carried_in_100_nm_grains_cm-1": {"50%": 106, "90%": 279}, "percent_of_heat_by_the_lowest_three_branches_in_100_nm_grains": 81, "lattice_thermal_diffusivity_mm2_per_s": 1.3, "isochoric_heat_capacity_MJ_per_m3_K": 3.9, "heat_carriers": {"median_free_path_nm": 19, "median_speed_km_per_s": 4.1, "median_lifetime_ps": 3.8, "percent_of_heat_capacity_that_carries_half_the_heat": 0.57}, "frequency_below_which_heat_is_carried_cm-1": {"50%": 88, "90%": 244}, "percent_of_heat_by_frequency_cm-1": {"0 to 50": 17, "50 to 100": 40, "100 to 150": 25, "150 to 200": 6, "200 to 250": 3, "250 to 300": 3, "300 to 350": 2, "over 350": 5}, "percent_of_heat_by_branch": {"1": 23, "2": 34, "3": 29, "4": 1, "5": 1, "6": 1, "7 to 30": 10}, "modes_that_carry_the_most_heat": [{"branch": 3, "at": "q = (0, 0, 1/9)", "equivalent_wavevectors": 2, "frequency_cm-1": 65, "speed_km_per_s": 7.7, "lifetime_ps": 18, "percent_of_heat": 4.2}, {"branch": 3, "at": "q = (1/11, 1/9, 0)", "equivalent_wavevectors": 2, "frequency_cm-1": 70, "speed_km_per_s": 8.1, "lifetime_ps": 12, "percent_of_heat": 3.3}, {"branch": 3, "at": "q = (0, 1/9, 1/9)", "equivalent_wavevectors": 2, "frequency_cm-1": 74, "speed_km_per_s": 8.0, "lifetime_ps": 9.7, "percent_of_heat": 2.5}, {"branch": 3, "at": "q = (1/11, 0, 0)", "equivalent_wavevectors": 2, "frequency_cm-1": 57, "speed_km_per_s": 7.7, "lifetime_ps": 12, "percent_of_heat": 2.4}, {"branch": 1, "at": "q = (1/11, 0, −1/9)", "equivalent_wavevectors": 2, "frequency_cm-1": 38, "speed_km_per_s": 4.5, "lifetime_ps": 28, "percent_of_heat": 2.2}, {"branch": 2, "at": "q = (1/11, 1/9, 1/9)", "equivalent_wavevectors": 2, "frequency_cm-1": 46, "speed_km_per_s": 4.4, "lifetime_ps": 24, "percent_of_heat": 1.7}, {"branch": 1, "at": "q = (0, 1/9, 0)", "equivalent_wavevectors": 2, "frequency_cm-1": 42, "speed_km_per_s": 4.3, "lifetime_ps": 23, "percent_of_heat": 1.6}, {"branch": 1, "at": "q = (1/11, 1/9, 1/9)", "equivalent_wavevectors": 2, "frequency_cm-1": 38, "speed_km_per_s": 4.6, "lifetime_ps": 19, "percent_of_heat": 1.5}], "heat_capacity_weighted_anharmonic_linewidth_percent_of_frequency": 3.4, "cubic_forces_at_classical_thermal_displacements_percent_of_harmonic": 21, "four_phonon_percent_of_heat_carrying_phonons_scattering": 7, "tunnelling_percent_of_conductivity": 13}, "structure": {"cell": {"a": 4.923, "b": 5.014, "c": 5.272, "alpha": 63.24, "beta": 89.88, "gamma": 61.14}, "sites": [["Mg", "1a", 0, 0, 0], ["Mn", "1a", 0.2094, 0.579, 0.617], ["Mn", "1a", 0.7154, 0.5667, 0.1311], ["Ga", "1a", 0.5073, 0.9841, 0.5192], ["O", "1a", 0.1256, 0.0507, 0.3478], ["O", "1a", 0.3115, 0.1129, 0.8124], ["O", "1a", 0.43, 0.4586, 0.34], ["O", "1a", 0.5849, 0.4854, 0.8321], ["O", "1a", 0.8154, 0.7589, 0.3386], ["O", "1a", 0.9238, 0.7484, 0.8286]], "relaxed_in": "r²SCAN+U (U = 1.7 eV on Mn)", "starting_structure": "a calculated one from the Alexandria database"}, "ground_state": {"method": "r²SCAN+U", "program": "dft", "energy_above_hull_meV_per_atom": 44, "magnetic_order": "ferromagnetic", "kind_of_order_is_decided_in_this_method": false}, "notes_on_the_results": {"notes": ["The direction of the lowest principal value lies 18° from the normal to a and c.", "In r²SCAN+U the crystal has no gap, or one of under 0.1 eV. Heat that electrons carry, which is most of a good metal's, is left out, and so is their scattering of phonons. In our test, InAs, InSb and black phosphorus, whose calculated gaps are under 0.1 eV, came within 13% of their measured conductivities. Cu, TiC and θ-TaN came within 15% of the lattice's part in published calculations that have that scattering, but W was 4 times as high. Al was about 2 to 3.5 times as high as published even without it. TiN, HfN, TaC and NbC, which were checked for their high values, were 4 to 9 times as high as published lattice parts.", "The conductivity would be 6% higher without four-phonon scattering, and unchanged in the relaxation-time approximation.", "Our own correction for the longest sound waves, which phono3py's mesh samples poorly, gives 14% of the conductivity.", "The grains' walls are taken to scatter every phonon. The conductivity in grains includes 0.67 W/(m K) of tunnelling, which was calculated again with the walls' scattering added to the modes' widths. The values by axis within one grain include tunnelling.", "Tunnelling isn't calculated again for the mean values without four-phonon scattering and with one isotope of each element, but is held at 0.67 W/(m K).", "By the fitted force constants, the lowest optical mode at Γ is 186 cm⁻¹, with 48% of its kinetic energy on Ga, 27% on Mn (20% on Mn1), 13% on Mg and 12% on O; and the lowest mode of the waves that double the cell, at q = (0, 0, 1/2), is 117 cm⁻¹, moving the atoms mostly along b, with 48% of its kinetic energy on Ga, 26% on O and 25% on Mn (21% on Mn1). A mode can be low because its atoms are heavy, so these shares needn't show which atom is held most loosely.", "A separate calculation of its harmonic spectrum, by frozen waves, found no imaginary mode at its own wavevectors.", "The remaining notes are on the crystal's structure and ground state.", "The gap depends on the magnetic order: on the k-points of the final runs in r²SCAN+U, an order with opposed spins at +5.9 meV per Mn has a gap of about 0.5 eV, where the given order has none.", "The crystal comes out as a metal with its U, which suits insulators: a U favours moments, and an order of charges or orbitals that would open a gap can be missed."]}, "run_times": {"this_property": ["Drawing of randomly displaced supercells: 2 s on 4 vCPUs (AMD EPYC).", "r²SCAN+U single point, 300 runs (spin-polarised): from 16 s (30 atoms, 50 k-points) to 2.8 min (50 atoms, 80 k-points) on 16 vCPUs, summing to 5.9 h.", "phono3py and FourPhonon, phonon Boltzmann transport with three-phonon scattering and randomly sampled four-phonon processes, after a fit of force constants to given forces (10 atoms, 891 three-phonon q-points): 16 min on 16 vCPUs (AMD EPYC).", "Together these used 99 vCPU-hours."]}}